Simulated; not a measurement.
{"formula": "C5H6N3Br", "space_group": "P-1", "property": "refractive index and optical absorption", "method": {"name": "r²SCAN+rVV10 by independent particles, moved to HSE06's gap, without excitons, local fields, phonons or spin–orbit coupling", "program": "dft", "known_error": "In our tests on three crystals of molecules or rare-gas atoms the refractive index was 6 to 9% too high, partly because their relaxed cells are denser than the measured ones."}, "notes": ["Local fields, which are strong in a molecule or a molecular ion, would lower the index most along its bonds, and can halve the birefringence.", "The onsets rest on HSE06's gap, which is too narrow in such crystals, and leave out excitons, which lower a real edge and so take back much of that error, or reverse it. In our two tests, that gap lay 0.3 and 0.4 eV above the measured edge of absorption.", "Coordinates of k are in the reciprocal axes of the conventional cell.", "The remaining notes are on the crystal's structure and ground state.", "In a crystal of molecules, the gap in r²SCAN+rVV10 was typically 35 to 45% narrower than by G₀W₀ in our tests."], "values": {"refractive_index_at_long_wavelengths": 1.78, "electronic_permittivity": 3.17, "refractive_index_at_589_nm": 1.83, "refractive_index_at_589_nm_by_polarisation": {"at 29° from a": 1.54, "at 40° from c": 1.83, "at 17° from b": 2.08}, "birefringence_at_long_wavelengths": 0.485, "birefringence_at_589_nm": 0.54, "abbe_number": 21, "onset_of_direct_absorption_at_1_per_μm_eV": 3.81, "onset_above_band_gap_eV": 0.06, "onset_of_direct_absorption_at_10_per_μm_eV": 3.98, "direct_absorption_at_589_nm_per_μm": 0, "efficiency_of_an_ideal_solar_cell_0.5_μm_thick_by_direct_absorption_percent": 0.2}, "structure": {"cell": {"a": 3.845, "b": 9.418, "c": 9.921, "alpha": 65.48, "beta": 83.9, "gamma": 94.62}, "sites": [["C", "2i", 0.0247, 0.0115, 0.2305], ["C", "2i", 0.1277, 0.1481, 0.0993], ["C", "2i", 0.1532, 0.7132, 0.7908], ["C", "2i", 0.1762, 0.9777, 0.6505], ["C", "2i", 0.4353, 0.56, 0.6758], ["H", "2i", 0.1664, 0.4771, 0.9009], ["H", "2i", 0.2848, 0.1466, 0.0023], ["H", "2i", 0.2729, 0.0806, 0.5458], ["H", "2i", 0.3123, 0.3626, 0.3649], ["H", "2i", 0.2873, 0.5898, 0.5815], ["H", "2i", 0.5165, 0.5618, 0.287], ["N", "2i", 0.0381, 0.2857, 0.0867], ["N", "2i", 0.2403, 0.5746, 0.801], ["N", "2i", 0.2629, 0.8409, 0.6596], ["Br", "2i", 0.1516, 0.8152, 0.2484]], "relaxed_in": "r²SCAN+rVV10", "starting_structure": "a measured one from the Crystallography Open Database"}, "ground_state": {"method": "r²SCAN+rVV10", "program": "dft", "energy_above_hull_meV_per_atom": 280, "magnetic_order": "none"}, "notes_on_the_results": {"notes": ["Every transition is moved up by 0.88 eV, which makes the least direct gap 3.80 eV, as in HSE06. The band gap in HSE06 is 3.75 eV, and without phonons nothing is absorbed between the two.", "The transition across r²SCAN+rVV10's least direct gap, at a point near k = (0.44, −0.5, 0.22), is weak: its Kane energy 2|p|²/m is 0.07 eV, as a mean over polarisations. The first transition at that point whose mean Kane energy is 1 eV or more lies 1.39 eV higher.", "Some polarisation reaches 1 per μm at 3.80 eV, and at 4.11 eV all of them do, a spread of 0.31 eV. The first polarisation lies at 34° from a and the last at 32° from a, 66° apart.", "Up to 11 eV, the mean ε₂, smoothed by 0.1 eV, has 6 peaks, of which the lowest in energy and the most prominent are 1.6 at 4.1 eV, 6.4 at 5.3 eV, 4.0 at 8.1 eV and 2.4 at 10.7 eV.", "The remaining notes are on the crystal's structure and ground state.", "Its volume ends 6% smaller than in the measured structure from which it began. The calculation leaves out thermal and zero-point expansion."]}, "run_times": {"this_property": ["HSE06 single point with band energies (30 atoms, 48 k-points, bands at 5 k-points): 20 s on 32 vCPUs (Intel Xeon).", "r²SCAN+rVV10 single point with independent-particle optics (30 atoms, 72 k-points, 124 bands, k·p interpolation between the k-points): 21 s on 16 vCPUs (AMD EPYC).", "r²SCAN+rVV10 single point with independent-particle optics (30 atoms, 72 k-points, 1 k-point for the optics, 44 empty bands): 12 s on 16 vCPUs (AMD EPYC).", "Together these used 19 vCPU-minutes."]}}